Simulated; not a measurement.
{"formula": "LaAgSnSe3", "space_group": "Cmcm", "property": "orbital make-up of the electronic states", "method": {"name": "r²SCAN+rVV10, with Löwdin's projections of the states", "program": "our DFT code", "known_error": "In our tests on 61 crystals, our DFT code and VASP agreed within 0.05 eV on a centre and 1 point on a share nine times in ten, but another choice of orbitals often changes a share by 10 to 60% of itself, and typically moves a centre by 0.1 eV, or by 0.3 for an early metal's d and 0.7 for a metal's p."}, "notes": ["Our DFT code projects the states on free atoms' orbitals, made orthogonal by Löwdin's method, and our own script averages over energy, so counts and shares are approximate.", "A shell's centre is the mean energy of the middle 80% of its filled states, over all its element's atoms, and its marks are the means around their 10% and 90% points. Its count includes its share of the bonds, so a formally empty shell has one too.", "Energies are from the valence-band top, and states are counted down to −12 eV, or −17 for La 5d, Sn 5s, Sn 5p and Se 4p. A shell may have gaps between its marks, so its centre is a mean and needn't be a level. Weight in a distant band can pull a mark far out, and the centre too.", "The shares of the highest filled and the lowest empty state are means over any states that are degenerate with them. Those within 0.3 eV can differ, since a flatter band nearby can outweigh that state.", "The rest of the states lies in shells that aren't named, such as most elements' outer s, or in no orbital, as between the atoms. Most metals' empty p shells aren't projected on, so their neighbours' counts and shares take in part of that weight.", "The d shell of La is wide enough to take in part of the neighbours' states, so its weight in the filled states can be too high.", "The f shell of La is empty in the free atom, so its count is mixed in from other states, and its weight in the filled states depends much on the projection.", "r²SCAN puts the empty f levels of La too low, so their share of the lowest empty states can be too high.", "These states are calculated without spin–orbit coupling, which would split Se 4p and Sn 5p.", "The remaining notes are on the crystal's structure and ground state.", "r²SCAN+rVV10 puts Cu's and Ag's filled d levels too high, so such a compound's gap is typically 0.6 to 1.1 eV too narrow, and can close."], "values": {"filled_shells": {"Ag 4d": {"electrons_per_atom": 9.7, "centre_eV": -4.05, "lower_mark_eV": -4.6, "upper_mark_eV": -2.0}, "La 5d": {"electrons_per_atom": 1.9, "centre_eV": null, "lower_mark_eV": null, "upper_mark_eV": -0.9}, "La 4f": {"electrons_per_atom": 0.2, "centre_eV": -1.23, "lower_mark_eV": -3.4, "upper_mark_eV": -0.4}, "Sn 5s": {"electrons_per_atom": 1.9, "centre_eV": -5.72, "lower_mark_eV": -7.5, "upper_mark_eV": -0.8}, "Sn 5p": {"electrons_per_atom": 1.6, "centre_eV": null, "lower_mark_eV": null, "upper_mark_eV": -1.5}, "Se 4p": {"electrons_per_atom": 4.6, "centre_eV": -2.23, "lower_mark_eV": -4.8, "upper_mark_eV": -0.6}}, "shares_within_0.3_eV_of_the_valence_band_top_percent": {"Se 4p": 67, "Sn 5s": 11, "Ag 4d": 10, "La 5d": 4, "La 4f": 3, "Sn 5p": 1, "the rest": 3}, "shares_within_0.3_eV_of_the_conduction_band_bottom_percent": {"Sn 5p": 42, "La 5d": 29, "Se 4p": 13, "La 4f": 4, "Ag 4d": 2, "the rest": 10}, "shares_of_the_highest_filled_state_percent": {"Se 4p": 66, "Sn 5s": 12, "Ag 4d": 9, "La 5d": 6, "La 4f": 4, "the rest": 3}, "shares_of_the_lowest_empty_state_percent": {"Sn 5p": 42, "La 5d": 33, "Se 4p": 11, "Ag 4d": 2, "the rest": 11}}, "structure": {"cell": {"a": 4.206, "b": 13.524, "c": 11.108}, "sites": [["Ag", "4c", 0, 0.4759, 0.25], ["La", "4a", 0, 0, 0], ["Sn", "4c", 0, 0.7624, 0.25], ["Se", "4c", 0, 0.0978, 0.25], ["Se", "8f", 0, 0.3516, 0.0696]], "relaxed_in": "r²SCAN+rVV10", "starting_structure": "a calculated one from the Open Quantum Materials Database"}, "ground_state": {"method": "r²SCAN+rVV10", "program": "our DFT code", "energy_above_hull_meV_per_atom": 126, "magnetic_order": "none"}, "notes_on_the_results": {"notes": ["Part of La 5d lies far down, among the s bands, which pull its lower mark down to −11.0 eV, and can pull its centre too, which comes out at −3.12 eV, so neither is given as a value.", "Part of Sn 5p lies far down, among the s bands, which pull its lower mark down to −11.0 eV, and can pull its centre too, which comes out at −3.74 eV, so neither is given as a value."]}, "run_times": {"this_property": ["Our DFT code, r²SCAN+rVV10 single point with density of states (12 atoms, 108 k-points, 980-point k-mesh for the density of states): 25 s on 16 vCPUs (AMD EPYC)."]}}